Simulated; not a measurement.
{"formula": "Ca3Ag7Ga4", "space_group": "C2/m", "property": "plasma frequency and Fermi velocity", "method": {"name": "r²SCAN", "program": "The DFT code and BoltzTraP2 26.3.1", "known_error": "In our tests on 28 metals, its plasma frequencies missed the measured ones by 13% in the median and were mostly too high, most of all in the magnets Fe and FeSn, at 1.7 and 2.6 times the measured."}, "notes": ["BoltzTraP2 interpolated the bands from 4236 irreducible k-points. The sums over the Fermi surface are at 300 K, without spin–orbit coupling. The plasma frequency is Drude's, unscreened. All electrons are taken to have one mean free path λ, which isn't calculated. Correlations that make electrons heavier are left out."], "structure": {"cell": {"a": 16.33, "b": 4.51, "c": 9.267, "beta": 123.84}, "sites": [["Ca", "2a", 0, 0, 0], ["Ca", "4i", 0.3065, 0, 0.3064], ["Ag", "2c", 0, 0, 0.5], ["Ag", "4i", 0.1349, 0, 0.8621], ["Ag", "4i", 0.3226, 0, 0.6836], ["Ag", "4i", 0.4992, 0, 0.2905], ["Ga", "4i", 0.1269, 0, 0.4072], ["Ga", "4i", 0.3281, 0, 0.9715]], "relaxed_in": "r²SCAN", "starting_structure": "a calculated one from the Alexandria database"}, "values": {"plasma_frequency_eV": 4.21, "rms_fermi_velocity_1e5_m_per_s": 5.85, "resistivity_times_mean_free_path_1e-16_ohm_m2": 17.4, "lowest_plasma_frequency_eV": 3.6, "highest_plasma_frequency_eV": 4.95, "resistivity_times_mean_free_path_along_best_axis_1e-16_ohm_m2": 12.9, "resistivity_times_mean_free_path_along_worst_axis_1e-16_ohm_m2": 23.0}, "ground_state": {"method": "r²SCAN", "program": "dft", "energy_above_hull_meV_per_atom": 34, "magnetic_order": "none"}, "notes_on_the_results": {"notes": ["The plasma frequency is 4.95 eV along b, 3.96 at 16° from a and 3.60 at 16° from the normal to the ab plane, with a root mean square of 4.21. On their own k-mesh, these sums have 0.40 states per eV and atom at the Fermi level.", "The resistivity times λ is 12.9 × 10⁻¹⁶ Ω m² along b, 19.6 at 13° from a and 23.0 at 13° from the normal to the ab plane, with a harmonic mean of 17.4."]}, "run_times": {"this_property": ["r²SCAN single point with band energies, 14 runs (14 atoms, 144 k-points): from 12 s (bands at 72 k-points) to 92 s (bands at 847 k-points) on 16 vCPUs, summing to 11 min.", "BoltzTraP2, band interpolation and Boltzmann transport, 4 runs (14 atoms): from 5 s (8 bands, 72 irreducible k-points) to 25 s (9 bands, 1,574 irreducible k-points) on 4 vCPUs (AMD EPYC), summing to 52 s.", "BoltzTraP2, band interpolation and Boltzmann transport (14 atoms, 9 bands, 4,236 irreducible k-points): 46 s on 32 vCPUs (Intel Xeon).", "Together these used 3.5 vCPU-hours."]}}